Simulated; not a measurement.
{"formula": "Sc2GaS", "space_group": "Cmcm", "property": "relaxed structure and formation energy", "method": {"name": "r²SCAN", "program": "dft", "known_error": "On compounds other than oxides and halides in our tests, it missed measured formation enthalpies by 0.06 eV per atom and volumes by 1.6% on average. Its competing phases and elements may have used any of our builds. Put on one zero, their energies agreed within 0.13 meV per atom in nine of ten, but about one magnetic run in fifty ended in another state."}, "notes": ["A learned potential took the relaxation's first steps, and DFT finished it. No distortion of lower symmetry was looked for, except any that an order of spins or orbitals brings, so the crystal may be unstable against one.", "The hull is built from a list of measured and predicted phases of these elements, in the same method. Most of those were relaxed by a learned potential and then loosely by DFT, which in a few left the potential's cell as it was.", "In our tests the cohesive energies of 22 transition metals missed by 0.4 eV per atom on average, and a compound carries its elements' errors in proportion.", "The states at the Fermi level are averaged over about 0.1 eV.", "A label such as Sc1 counts that element's sites, in the structure's order.", "The formation energy is relative to hcp Sc (ferromagnetic in r²SCAN, unlike the real metal; the moments lower that metal by about 40 meV per Sc atom), α-Ga and orthorhombic S₈.", "Our list of phases has no other structure of this formula, so none was compared."], "values": {"formation_energy_eV_per_atom": -1.424, "energy_above_hull_meV_per_atom": 0, "cohesive_energy_eV_per_atom": 4.89, "band_gap_eV": 0.0, "states_at_fermi_level_per_eV_per_atom": 0.43, "unenhanced_sommerfeld_coefficient_mJ_per_K2_per_mol_of_atoms": 1.01, "density_g_per_cm3": 4.25, "volume_Å3_per_atom": 18.71, "magnetic_order": "none", "dimensions_of_bonding": 3, "is_polar": false, "nearest_neighbours_Å": {"Sc–S": 2.53, "Ga–Ga": 2.55}, "neighbours": {"Sc1": "1 S at 2.53 Å, 6 Ga (4 at 2.76 and 2 at 2.97 Å) and 6 Sc (2 at 3.35 and 4 at 3.59 Å)", "Sc2": "5 S (1 at 2.57 and 4 at 2.71 Å), 1 Ga at 2.88 Å and 4 Sc at 3.59 Å", "Ga": "2 Ga at 2.55 Å and 7 Sc (4 at 2.76, 1 at 2.88 and 2 at 2.97 Å)", "S": "6 Sc (1 at 2.53, 1 at 2.57 and 4 at 2.71 Å) [SSc₆ octahedron, angles 86 to 94°]"}, "lowest_mixture_of_other_formulas": [{"formula": "ScGa", "space_group": "Cmcm", "share_of_atoms": 0.5, "formation_energy_eV_per_atom": -0.683, "structure_is_from": "the Materials Project"}, {"formula": "ScS", "space_group": "P6_3/mmc", "share_of_atoms": 0.5, "formation_energy_eV_per_atom": -2.123, "structure_is_by_analogy": true}], "energy_above_that_mixture_meV_per_atom": -21}, "structure": {"cell": {"a": 3.886, "b": 20.443, "c": 3.769}, "sites": [["Sc", "4c", 0, 0.0678, 0.25], ["Sc", "4c", 0, 0.3172, 0.25], ["Ga", "4c", 0, 0.4581, 0.25], ["S", "4c", 0, 0.1915, 0.25]], "relaxed_in": "r²SCAN", "before_relaxation": {"source": "a calculated one from the Alexandria database", "space_group": "Cmcm", "cell": {"a": 3.907, "b": 20.547, "c": 3.763}, "sites": [["Sc", "4c", 0, 0.0686, 0.25], ["Sc", "4c", 0, 0.3163, 0.25], ["Ga", "4c", 0, 0.4571, 0.25], ["S", "4c", 0, 0.1914, 0.25]]}}, "notes_on_the_results": {"notes": ["Through its 1 S, Sc1 shares corners with 5 Sc (Sc–S–Sc 86 to 180°). Through its 5 S, Sc2 shares edges with 8 Sc, and corners with 9 Sc (Sc–S–Sc 86 to 180°). That count leaves out Ga.", "The relaxed crystal is itself among the listed phases, one from Alexandria.", "No lower state came from starting with parallel spins."]}, "run_times": {"relaxation_and_ground_state": ["The learned potential PET-MAD, first guess at the structure, which DFT may not use (8 atoms): 14 s on 4 vCPUs (Intel Xeon).", "r²SCAN single point, 4 runs (8 atoms): from 6 s (60 k-points, spin-polarised) to 11 s (640 k-points) on 4 vCPUs, summing to 37 s.", "r²SCAN single point (8 atoms, 224 k-points, spin-polarised, light settings): 4 s on 16 vCPUs (AMD EPYC).", "r²SCAN relaxation, 2 runs (8 atoms): 15 s (240 k-points, 5 steps) and 18 s (640 k-points, 4 steps) on 4 vCPUs (Intel Xeon).", "r²SCAN single point with band energies (8 atoms, 280 k-points, bands at 280 k-points): 31 s on 4 vCPUs (Intel Xeon).", "Together these used 8.7 vCPU-minutes."]}}